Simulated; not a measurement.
{"formula": "ZrTi2AuO", "space_group": "P4/mmm", "property": "electric field gradients and quadrupole couplings", "method": {"name": "r²SCAN", "program": "dft", "known_error": "These runs use the DFT code's usual PAW data, as the ground state did."}, "notes": ["The gradients are for atoms at rest. Vzz is the tensor's principal value of largest size. A coupling is the size of eQVzz/h, for the isotope's tabulated quadrupole moment Q (Stone, IAEA, INDC(NDS)-0833, 2021).", "Spin–orbit coupling is left out, which can move the gradients at and beside Au. In our tests it moved some heavy elements' by next to nothing, and Bi's in Bi₂Se₃ by over half.", "The remaining notes are on the crystal's structure and ground state.", "r²SCAN can give a metal moments that are too large, or that the real one lacks, and can choose the wrong order."], "caution": "Some of these results are doubtful; see the notes after them.", "values": {"sites": {"Zr": {"Vzz_1e21_V_per_m2": 2.15, "asymmetry": 0.0, "isotope": "91Zr", "quadrupole_coupling_size_MHz": 9.13, "highest_NQR_line_MHz": 2.74}, "Ti": {"Vzz_1e21_V_per_m2": -1.37, "asymmetry": 0.56, "isotope": "49Ti", "quadrupole_coupling_size_MHz": 8.16, "highest_NQR_line_MHz": 1.69}, "Au": {"Vzz_1e21_V_per_m2": 6.89, "asymmetry": 0.0, "Vzz_axis": "along c", "isotope": "197Au", "quadrupole_coupling_size_MHz": 91.1, "highest_NQR_line_MHz": 45.6}, "O": {"Vzz_1e21_V_per_m2": 0.42, "asymmetry": 0.64, "isotope": "17O", "quadrupole_coupling_size_MHz": 0.262, "highest_NQR_line_MHz": 0.074}}}, "structure": {"cell": {"a": 4.141, "c": 4.448}, "sites": [["Zr", "1a", 0, 0, 0], ["Ti", "2e", 0, 0.5, 0.5], ["Au", "1c", 0.5, 0.5, 0], ["O", "1b", 0, 0, 0.5]], "relaxed_in": "r²SCAN", "starting_structure": "a calculated one from the Alexandria database"}, "ground_state": {"method": "r²SCAN", "program": "dft", "energy_above_hull_meV_per_atom": 31, "magnetic_order": "antiferromagnetic"}, "notes_on_the_results": {"notes": ["By Löwdin's projections in the DFT code, Au's d orbitals hold 9.51 electrons, and dxy + dx²−y² − (dxz + dyz)/2 − dz² is −0.02, with z along the axis of Vzz. These counts move charge from anions to cations, so they compare only between sites with like neighbours, and to about 0.03 electron. A positive imbalance makes Vzz more positive, but uneven p orbitals, which aren't counted, often outweigh it.", "The gradient at Au is less sure than the known error says. Those of linear gold(I) were 11 to 38% too small, and those of square-planar gold(III) up to 1.9 mm/s off, most of all where the measured one is near zero.", "At Zr, Ti and O, a coarser mesh of k-points may change the gradient by up to a quarter, or by 0.04 × 10²¹ V/m² where it is small.", "The gradients are those of the magnetic state, whose order, uneven filling of the orbitals or slight distortion can give a site a gradient or an asymmetry that the structure's symmetry forbids. Where it makes a site's atoms differ, the largest is given. Vzz runs from +3.03 to +6.89 at Au. An NQR line leaves out the hyperfine field of that order, which would split it.", "The remaining notes are on the crystal's structure and ground state.", "In its magnetic order, a distortion shifts atoms by up to 0.04 Å, which is averaged out in the structure that is given."]}, "run_times": {"this_property": ["r²SCAN single point with electric field gradients (20 atoms, 9×9×9 k-mesh, spin-polarised): 3.9 min on 16 vCPUs (Intel Xeon).", "r²SCAN single point with electric field gradients on a coarser k-mesh as a check (20 atoms, 7×7×7 k-mesh, spin-polarised): 2.5 min on 4 vCPUs (Intel Xeon).", "r²SCAN single point (20 atoms, 288 k-points, spin-polarised): 32 s on 16 vCPUs (AMD EPYC).", "Together these used 80 vCPU-minutes."]}}